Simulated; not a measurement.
{"formula": "Mg2ZrCu9", "space_group": "R-3m", "property": "electric field gradients and quadrupole couplings", "method": {"name": "r²SCAN", "program": "dft", "known_error": "In our tests on 74 crystals, 83 quadrupole couplings of various elements lay typically 10% from the measured ones, and within 25% four times in five, though small ones can be far off."}, "notes": ["The gradients are for atoms at rest. Vzz is the tensor's principal value of largest size. A coupling is the size of eQVzz/h, for the isotope's tabulated quadrupole moment Q (Stone, IAEA, INDC(NDS)-0833, 2021). A site's number counts its element's sites in the structure's order."], "caution": "Some of these results are doubtful; see the notes after them.", "values": {"sites": {"Mg": {"Vzz_1e21_V_per_m2": -0.03}, "Zr": {"Vzz_1e21_V_per_m2": 7.02, "asymmetry": 0.0, "isotope": "91Zr", "quadrupole_coupling_size_MHz": 29.9, "highest_NQR_line_MHz": 8.96}, "Cu1": {"Vzz_1e21_V_per_m2": -4.84, "asymmetry": 0.0, "Vzz_axis": "along c", "isotope": "63Cu", "quadrupole_coupling_size_MHz": 25.8, "highest_NQR_line_MHz": 12.9}, "Cu2": {"Vzz_1e21_V_per_m2": -3.95, "asymmetry": 0.0, "Vzz_axis": "along c", "isotope": "63Cu", "quadrupole_coupling_size_MHz": 21.0, "highest_NQR_line_MHz": 10.5}, "Cu3": {"Vzz_1e21_V_per_m2": -4.05, "asymmetry": 0.63, "Vzz_axis": "at 33° to its shortest bond (to Cu)", "isotope": "63Cu", "quadrupole_coupling_size_MHz": 21.5, "highest_NQR_line_MHz": 11.5}}}, "structure": {"cell": {"a": 4.882, "c": 23.973}, "sites": [["Mg", "6c", 0, 0, 0.1431], ["Zr", "3a", 0, 0, 0], ["Cu", "3b", 0, 0, 0.5], ["Cu", "6c", 0, 0, 0.3332], ["Cu", "18h", 0.1656, 0.8344, 0.2496]], "relaxed_in": "r²SCAN", "starting_structure": "a calculated one from the Alexandria database"}, "ground_state": {"method": "r²SCAN", "program": "dft", "energy_above_hull_meV_per_atom": 27, "magnetic_order": "none"}, "notes_on_the_results": {"notes": ["By Löwdin's projections, Cu1's d orbitals hold 9.82 electrons, and dxy + dx²−y² − (dxz + dyz)/2 − dz² is +0.02, with z along the axis of Vzz; Cu2's d orbitals hold 9.72 electrons, and dxy + dx²−y² − (dxz + dyz)/2 − dz² is −0.02, with z along the axis of Vzz; Cu3's d orbitals hold 9.79 electrons, and dxy + dx²−y² − (dxz + dyz)/2 − dz² is +0.01, with z along the axis of Vzz. These counts move charge from anions to cations, so they compare only between sites with like neighbours, and to about 0.03 electron. A positive imbalance makes Vzz more positive, but uneven p orbitals, which aren't counted, often outweigh it.", "At Mg and Zr, a coarser mesh of k-points may change the gradient by up to a quarter, or by 0.04 × 10²¹ V/m² where it is small.", "At Mg the asymmetry comes out as 0.00, and 25Mg's coupling and highest NQR line as 0.154 and 0.046 MHz. Only Vzz is given as a value, and it shows only that the gradient is near zero, since in a metal so small a one may be mostly the k-mesh's noise."]}, "run_times": {"this_property": ["r²SCAN single point with electric field gradients (12 atoms, 1,323 k-points): 14 s on 16 vCPUs (AMD EPYC).", "r²SCAN single point with electric field gradients (12 atoms, 500 k-points): 33 s on 4 vCPUs (Intel Xeon).", "r²SCAN single point (12 atoms, 500 k-points): 47 s on 4 vCPUs (Intel Xeon).", "Together these used 9.1 vCPU-minutes."]}}